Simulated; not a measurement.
{"formula": "HfFeCoIn", "space_group": "F-43m", "property": "magnetic ground state among collinear orders", "method": {"name": "r²SCAN", "program": "dft", "known_error": "On metals of V to Ni other than oxides and halides in our tests, it told rightly whether a magnet has a net moment or is an antiferromagnet in 82 of 96, made strong magnets' net moments 14% too large on average, and gave moments to 13 of 22 that have no magnetic order. Its competing phases and elements may have used any of our builds. Put on one zero, their energies agreed within 0.13 meV per atom in nine of ten, but about one magnetic run in fifty ended in another state."}, "notes": ["The moments are spins alone, and a site's is that within a sphere whose radius is about 0.4 of its atom's shortest bond.", "The values with spin–orbit coupling rest on a further run, with no atom moved and the spins started along c. All the others leave it out.", "r²SCAN puts the magnetic metals Cr, Fe and Co too low in energy beside many of their compounds, so one that has been made can seem unstable, most of all where that element is among its competing phases.", "Plain r²SCAN's moments in the antiferromagnetic metals that we tested were about right where the measured ones are large, but 1 to 2 μB too high where those are about 2 μB or less. Plain r²SCAN also gives moments, small or large, to many metals that have no magnetic order."], "caution": "Some of these results are doubtful; see the notes after them.", "values": {"magnetic_order": "antiferromagnetic", "kind_of_order_is_decided_in_this_method": true, "net_moment_μB_per_formula_unit": 0.0, "site_moments_μB": {"Fe": [2.27, -2.27], "Co": [1.4, -1.4]}, "with_spin_orbit": {"sizes_of_spin_moments_μB": {"Fe": 2.26, "Co": 1.4}}, "without_it_on_the_same_k_points": {"sizes_of_spin_moments_μB": {"Fe": 2.26, "Co": 1.41}}, "list_of_orders": [{"order": "the ground state's order (spins opposed in 1/3 of the Co–Fe pairs at 3.16 Å and 2/3 of the Fe–Fe pairs at 4.47 Å)", "energy_meV_per_magnetic_atom": -142}, {"order": "Co opposed to Fe (spins opposed in all of the Co–Fe pairs at 3.16 Å and none of the Fe–Fe pairs at 4.47 Å) (1.4 μB on Fe)", "energy_meV_per_magnetic_atom": -66}, {"order": "spins opposed in half of the Co–Fe pairs at 3.16 Å and half of the Fe–Fe pairs at 4.47 Å", "energy_meV_per_magnetic_atom": -53}, {"order": "parallel spins", "energy_meV_per_magnetic_atom": 0}]}, "structure": {"cell": {"a": 6.292}, "sites": [["Hf", "4a", 0, 0, 0], ["Fe", "4c", 0.25, 0.25, 0.25], ["Co", "4d", 0.75, 0.75, 0.75], ["In", "4b", 0.5, 0.5, 0.5]], "relaxed_in": "r²SCAN", "starting_structure": "a calculated one from the Open Quantum Materials Database"}, "ground_state": {"method": "r²SCAN", "program": "dft", "energy_above_hull_meV_per_atom": 164}, "notes_on_the_results": {"notes": ["By their coarse meshes of k-points, the list's energies can be several meV off.", "Spins are opposed in 1/3 of the Co–Fe pairs at 3.15 Å and in 2/3 of the Co–Co pairs at 4.45 Å. The spins form alternating (100) layers, 3.1 Å apart.", "This is the lowest state found from ten collinear starts. The list's distances and energies, per Fe or Co atom, are from rougher runs with fewer k-points, on the structure relaxed from parallel spins. With the two compared states relaxed and with the full k-points, this state lies 150 meV per Fe or Co atom below parallel spins. The list leaves out further states, from −47 up.", "In its magnetic order, a distortion strains the crystal by up to 1.8%, which is averaged out in the structure that is given."]}}